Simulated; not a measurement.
{"formula": "Y2Ti2O7", "space_group": "Fd-3m", "property": "Seebeck coefficient against doping and temperature", "of": {"carriers": "electrons"}, "method": {"name": "Boltzmann equation at a constant relaxation time, on HSE06's bands with spin–orbit coupling, as our own script fitted them to its levels and r²SCAN's", "program": "The DFT code and BoltzTraP2 26.3.1", "known_error": "In our only tests with gaps over 1 eV in r²SCAN, on three oxides and TiCoSb, whose gaps reach 2.2 eV, it fell short of all 14 measured coefficients, typically by a third."}, "notes": ["BoltzTraP2 interpolated the bands from 72 k-points that symmetry leaves distinct, and misses further points near the edges by about 2 meV.", "Each mass is that of one parabolic band with as many electrons and the same conductivity or Seebeck coefficient.", "While one sign of carrier conducts, the coefficient depends on how the relaxation time changes with energy, and not on its length. The second set of values has scattering in proportion to the density of states, which in doped crystals missed measurements by more, nearly always falling short, and sometimes had the wrong sign.", "Doping only moves the Fermi level in the static crystal's bands, which is crude at 10²¹ per cm³. Phonon drag and polarons are left out, and whether the crystal can be so doped or so heated isn't calculated.", "The remaining notes are on the crystal's structure and ground state.", "A real form can lie above another if it is made at high pressure or temperature. DFT can also misrank two forms, as r²SCAN puts rutile above anatase, and hcp Co above bcc.", "In a wide-gap oxide of Ti, V, Nb, Ta, Mo or W, the gap in r²SCAN is typically 0 to 15% below the measured edge of absorption, by our tests."], "values": {"net_doping_per_cm3": [1e+18, 1e+19, 1e+20, 1e+21], "seebeck_coefficient_microvolt_per_K": {"300 K": [-547, -350, -171, -80], "600 K": [-693, -495, -305, -159], "900 K": [-793, -595, -399, -222]}, "seebeck_coefficient_with_scattering_by_density_of_states_microvolt_per_K": {"300 K": [-478, -282, -105, 19], "600 K": [-592, -394, -201, -36], "900 K": [-678, -480, -283, -99]}, "conductivity_over_relaxation_time_1e18_per_ohm_m_s": {"300 K": [0.026, 0.26, 2.4, 15], "600 K": [0.015, 0.15, 1.5, 10], "900 K": [0.0088, 0.087, 0.85, 7.2]}, "fermi_level_above_the_conduction_band_bottom_eV": {"300 K": [-0.1, -0.04, 0.03, 0.16], "600 K": [-0.28, -0.16, -0.04, 0.1], "900 K": [-0.52, -0.34, -0.16, 0.03]}, "conductivity_mass_in_electron_masses": {"300 K": [1.1, 1.1, 1.2, 1.9], "600 K": [1.8, 1.8, 1.9, 2.7], "900 K": [3.2, 3.2, 3.3, 3.9]}, "seebeck_mass_in_electron_masses": {"300 K": [1.5, 1.5, 1.6, 2.8], "600 K": [2.3, 2.4, 2.5, 3.3], "900 K": [3.4, 3.4, 3.5, 3.9]}, "highest_power_factor_over_relaxation_time_1e10_W_per_m_K2_s": {"300 K": 9.3, "600 K": 26, "900 K": 36}, "doping_at_that_power_factor_per_cm3": {"300 K": 1e+21, "600 K": 1e+21, "900 K": 1e+21}, "seebeck_coefficient_at_that_power_factor_microvolt_per_K": {"300 K": -80, "600 K": -159, "900 K": -222}, "with_a_coefficient_of_at_least_100_microvolt_per_K": {"highest_power_factor_over_relaxation_time_1e10_W_per_m_K2_s": {"300 K": 7.4}, "doping_at_that_power_factor_per_cm3": {"300 K": 4e+20}, "seebeck_coefficient_at_that_power_factor_microvolt_per_K": {"300 K": -101}}, "gap_of_these_bands_eV": 4.5}, "structure": {"origin_choice": 2, "cell": {"a": 10.095}, "sites": [["Y", "16c", 0, 0, 0], ["Ti", "16d", 0.5, 0.5, 0.5], ["O", "8a", 0.125, 0.125, 0.125], ["O", "48f", 0.4204, 0.125, 0.125]], "relaxed_in": "r²SCAN", "starting_structure": "a measured one from the Crystallography Open Database"}, "ground_state": {"method": "r²SCAN", "program": "dft", "energy_above_hull_meV_per_atom": 9, "magnetic_order": "none"}, "notes_on_the_results": {"notes": ["The bands are r²SCAN's, corrected by a fit to HSE06's own levels at 33 k-points. Near the edges the fit misses a point that is left out of it by about 6 meV, on average.", "The bands have a gap of 4.50 eV, against a gap of 3.28 eV in r²SCAN with spin–orbit coupling.", "Within 0.3 eV of their bottom, the conduction bands have minima at Γ (one valley, shared by 2 bands), at Γ (one valley, 0.21 eV higher), at Γ (one valley, shared by 3 bands, 0.24 eV higher) and at a point near k = (0.62, 0.62, 0.01) (12 valleys, 0.24 eV higher). Here k is in the reciprocal axes of the conventional cell. Valleys with a barrier of under 15 meV between them count as one.", "The highest power factor is sought among the dopings of 10¹⁷ to 10²¹ per cm³ that give the coefficient the carriers' own sign, and leave the Fermi level within 0.5 eV of the gap. At 300, 600 and 900 K it is still rising at one of those limits. At 300 K its coefficient is under 100 μV/K in size, so the carriers' own conduction of heat would leave a poor thermoelectric.", "The remaining notes are on the crystal's structure and ground state.", "The crystal lies 9 meV per atom above another structure of this formula, one built by analogy with a form of Nd₂Ti₂O₇, in space group P2_1."]}, "run_times": {"this_property": ["r²SCAN+SOC single point with band energies, 5 runs (22 atoms, 4×4×4 k-mesh): from 16 s (bands at 3 k-points) to 2.1 min (bands at 68 k-points) on 16 vCPUs (AMD EPYC), summing to 3.8 min.", "Gaussian-process model of a hybrid's correction to the bands, 3 runs: 1 to 2 s each on 4 vCPUs (AMD EPYC), summing to 4 s.", "HSE06+SOC single point with band energies, 3 runs (22 atoms, 16 k-points, light settings): from 5.1 min (bands at 9 k-points) to 19 min (bands at 12 k-points) on 32 vCPUs (AMD EPYC), summing to 39 min.", "BoltzTraP2, band interpolation and Boltzmann transport (22 atoms, 20 bands, 72 irreducible k-points): 14 s on 4 vCPUs (AMD EPYC).", "BoltzTraP2, band interpolation and search for valleys (22 atoms, 20 bands, 72 irreducible k-points): 3 s on 4 vCPUs (AMD EPYC).", "Together these used 22 vCPU-hours."]}}